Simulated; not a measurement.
{"formula": "AgPt2S4", "space_group": "P2/m", "property": "spin–orbit splittings at the band edges", "method": {"name": "r²SCAN with spin–orbit coupling", "program": "dft", "known_error": "In our tests on 11 semiconductors with no atom heavier than tellurium, r²SCAN's split-off energies were typically 5% under the measured ones (in Carrier and Wei, arXiv:cond-mat/0403409), while its gaps are usually too narrow, and its spin splittings have had only one test against measurement (Sakano et al., arXiv:1205.3005)."}, "notes": ["The bands, and so the gap, were made self-consistent with spin–orbit coupling, with no atom moved.", "The crystal has an inversion, which with time reversal keeps every level twofold, so no band's spins are split.", "Coordinates of k are in the reciprocal axes of the conventional cell.", "The remaining notes are on the crystal's structure and ground state.", "r²SCAN puts Cu's and Ag's filled d levels too high, so such a compound's gap is typically 0.6 to 1.1 eV too narrow, and can close."], "structure": {"cell": {"a": 6.291, "b": 7.149, "c": 6.822, "beta": 117.3}, "sites": [["Ag", "2m", 0.2184, 0, 0.4045], ["Pt", "1b", 0, 0.5, 0], ["Pt", "1h", 0.5, 0.5, 0.5], ["Pt", "2j", 0.5, 0.2549, 0], ["S", "2m", 0.2537, 0, 0.7862], ["S", "2n", 0.229, 0.5, 0.7966], ["S", "4o", 0.3003, 0.2805, 0.2249]], "relaxed_in": "r²SCAN", "starting_structure": "a guess, made by putting other elements into another crystal's structure, and relaxing or resizing it with learned potentials"}, "values": {"r²SCAN_gap_without_the_coupling_eV": 0.44, "r²SCAN_gap_with_the_coupling_eV": 0.48, "valence_top_at": "zone-boundary point k = (0, 0.5, 0)", "conduction_bottom_at": "near k = (0.29, 0.5, 0.25)", "valence_spin_splitting_meV": 0, "valence_spin_splitting_coefficient_α_eV_Å": 0, "conduction_spin_splitting_meV": 0, "conduction_spin_splitting_coefficient_α_eV_Å": 0}, "ground_state": {"method": "r²SCAN", "program": "dft", "energy_above_hull_meV_per_atom": 0, "magnetic_order": "none"}, "notes_on_the_results": {"notes": ["Without the coupling, neither edge is a threefold level that lies clear of the other bands, so no split-off energy is given."]}, "run_times": {"this_property": ["r²SCAN+SOC single point with band energies (14 atoms, 60 k-points, with a search for the band edges over many further k-points): 26 s on 16 vCPUs (AMD EPYC)."]}}